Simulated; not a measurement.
{"formula": "BaAu4Sn", "space_group": "Cmcm", "property": "optical response and colour of a metal", "method": {"name": "r²SCAN", "program": "dft", "known_error": "In our tests on 21 metals, its reflectance near 633 nm missed the measured one by 4 percentage points in the median, but by 19 to 28 in copper, TiN and AuAl₂, and in an earlier test by 38 in VN."}, "notes": ["The spectrum is that of independent particles, without local fields or spin–orbit coupling. The free electrons' damping isn't calculated, but taken as 0.1 eV. The transitions between bands are smeared by 0.1 eV, and their lifetimes, which would smooth peaks and dips, are left out.", "A reflectance is a flat surface's at normal incidence, and the colour is that of its mirror reflection in daylight. They and ε are means over polarisations. The film is free-standing and has that mean ε, and the sunlight is AM1.5G. The sphere is far smaller than the wavelength, and a value for a range is a mean over photon energy. The dip is the lowest clear local minimum from 390 to 750 nm, and its place is only rough.", "r²SCAN puts the filled d bands of Au too high, so any transitions from them begin too low, in a true metal by some tenths of an eV.", "The lowest plasmon is taken as the first energy at which ε₁ rises through zero with an ε₂ under 2, or under 5 if that zero is sharp. The strongest peak of energy loss can lie far higher. Over 8 eV ε₁ often grazes zero, so the plasmon can be many eV wide, and another zero could have counted. Its energy hasn't been tested against measurement."], "structure": {"cell": {"a": 5.354, "b": 16.01, "c": 7.125}, "sites": [["Ba", "4c", 0, 0.3961, 0.25], ["Au", "4a", 0, 0, 0], ["Au", "4c", 0, 0.6131, 0.25], ["Au", "8f", 0, 0.2281, 0.5574], ["Sn", "4c", 0, 0.1281, 0.25]], "relaxed_in": "r²SCAN", "starting_structure": "a calculated one from the Alexandria database"}, "values": {"unscreened_plasma_energy_of_free_electrons_eV": 4.37, "least_unscreened_plasma_energy_over_polarisations_eV": 3.59, "polarisation_of_plasmon_and_onset": "along c", "lowest_plasmon_eV": 10.34, "interband_onset_eV": null, "reflectance_percent": {"450 nm": 49, "550 nm": 58, "633 nm": 63, "650 nm": 63}, "permittivity_at_633_nm": {"ε1": -8.3, "ε2": 17}, "dip_in_reflectance": {"wavelength_nm": 460, "reflectance_percent": 48}, "interband_ε2": {"0.5 eV": 50, "0.75 eV": 31, "1 eV": 36, "1.25 eV": 33, "1.5 eV": 24, "2 eV": 16, "3 eV": 11, "5 eV": 5.0}, "plasmonic_quality_−ε1/ε2_at_633_nm": 0.5, "colour_CIELAB": {"L*": 81, "a*": 3, "b*": 8, "C*": 8}, "sunlight_absorbed_by_an_opaque_piece_percent": 37, "daylight_through_a_10_nm_film_percent": 32, "width_of_hyperbolic_range_eV": 0.0, "absorption_of_a_small_sphere_in_water_um2_per_um3": {"400 to 700 nm": 22, "700 to 1350 nm": 5.0}, "mean_interband_ε2_from_800_to_2500_nm": 33}, "ground_state": {"method": "r²SCAN", "program": "dft", "energy_above_hull_meV_per_atom": 88, "magnetic_order": "none"}, "notes_on_the_results": {"notes": ["The free electrons' plasma energy is 4.37 eV (4.3 along a, 3.6 along b and 5.0 along c). The plasmon is given for light polarised along c, where the crystal conducts best. With the transitions between bands, the lowest plasmon lies at 10.34 eV, where that polarisation's ε₁ rises through zero and ε₂, with the free electrons' part, is 1.2.", "For light polarised along c, the ε₂ of the transitions between bands is already over 1 at 0.3 eV, the lowest energy that is looked at, so no onset is given. A clear window, in which it stays under 1 just above the plasmon, is looked for only where the plasmon lies under 5 eV.", "At 633 nm, depending on the polarisation, it reflects 64% along a, 64% along b and 61% along c, a contrast of 3 points.", "The absorption of a small sphere of it in water has no strong, clear peak between 0.5 and 5 eV, but rises to 85 μm² per μm³ by 5 eV. The sphere's plasmon needs ε₁ near −3.5 and a small ε₂.", "From 0.75 eV to 1.24 eV, ε₁ is negative for one polarisation and positive for another, and that is the widest of several such stretches. But to count as hyperbolic it has to be larger in size than ε₂ in both, and no such range is 0.05 eV wide. Within that stretch it comes nearest at 0.88 eV, where ε is 3.9 + 30i along a, 13 + 44i along b and −40 + 29i along c."]}, "run_times": {"this_property": ["r²SCAN single point with independent-particle optics (12 atoms, 192 k-points, 96-point k-mesh for the optics, 197 bands, k·p interpolation between the k-points): 5.1 min on 4 vCPUs (Intel Xeon)."]}}